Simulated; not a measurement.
{"series": "water at one passivated site (at H120, a dangling bond on Si, backed by two Si and one O) in a stack of HfSiO₄ on Si(001), by the passivant", "what_changes": "the passivant", "about": "These values are gathered from the members' own records, and the series may have further members that aren't given here. A pair of members is compared in the methods that have both. The methods disagree on it if two put it in opposite orders, each by more than any stated margin, and it's otherwise too close to tell if one is within that margin. Signs are counted likewise. A percentage is null where the mean size is within the margin. Agreement between methods doesn't show that they're right.", "quantities": [{"quantity": "the barrier from the start, in eV", "methods_and_checks": [{"for": ["Cl", "F"], "about": "Plane-wave PAW DFT, with waves that fade out about a cutoff of 510 eV and end at 561, the one k-point (¼, ¼, ¼) and 0.01 eV of Gaussian smearing. A learned potential proposed each route, and r²SCAN and HSE06 each relaxed its ends and its elastic band, unless a member's note says otherwise. The other hybrids are single points on HSE06's path, and the other functionals on r²SCAN's. Each member has its own lowest route, so the partner atoms can differ, as well as what the series changes. A route has a start and an end. Each is this route's own local minimum, with the reactants or the products side by side, and their lowest form can lie well under it. A site alone was relaxed once from the clean stack's structure, with no search for lower forms. Against 10 measured activation energies of H₂'s reaction with dangling bonds and of the H's loss, with zero-point terms, HSE06 was 0.35 eV off on average (16% of their size). That missed our marks, but beat predicting no change between like cases. The others' mean misses were: HISS 0.36 eV (17%), r²SCAN 0.39 eV (18%). At the Si and Ge of a channel, its barriers counted from H₂ in the gas were on average 0.33 eV too low (21%), and its energies to free an H atom 0.48 eV too high (18%). Some of the measured barriers count from H₂ dissolved in the oxide, which could move that first error by 0.1 eV (6%) either way. Those are all in Si, SiGe, SiC or SiO₂, and no other material's, passivant's or step's energy was checked."}, {"for": ["H"], "about": "Plane-wave PAW DFT, with waves that fade out about a cutoff of 510 eV and end at 561, the one k-point (¼, ¼, ¼) and 0.01 eV of Gaussian smearing. A learned potential proposed each route, and r²SCAN and HSE06 each relaxed its ends and its elastic band, unless a member's note says otherwise. The other hybrids are single points on HSE06's path, and the other functionals on r²SCAN's. Each member has its own lowest route, so the partner atoms can differ, as well as what the series changes. A route has a start and an end. Each is this route's own local minimum, with the reactants or the products side by side, and their lowest form can lie well under it. Against 10 measured activation energies of H₂'s reaction with dangling bonds and of the H's loss, with zero-point terms, HSE06 was 0.35 eV off on average (16% of their size). That missed our marks, but beat predicting no change between like cases. The others' mean misses were: HISS 0.36 eV (17%), r²SCAN 0.39 eV (18%). At the Si and Ge of a channel, its barriers counted from H₂ in the gas were on average 0.33 eV too low (21%), and its energies to free an H atom 0.48 eV too high (18%). Some of the measured barriers count from H₂ dissolved in the oxide, which could move that first error by 0.1 eV (6%) either way. Those are all in Si, SiGe, SiC or SiO₂, and no other material's, passivant's or step's energy was checked."}], "members": [{"member": "Cl", "note": "In HSE06 the molecule starts bonded to Hf218, 0.67 eV under the separated parts, so the barrier from the start includes freeing it from there. In HSE06 the path passes a well of at least 0.26 eV, so it is more than one step, and only one of its tops was climbed. In r²SCAN the path passes a well of at least 0.27 eV, so it is more than one step, and only one of its tops was climbed.", "HSE06": 1.59, "HISS": 1.6, "r²SCAN": 1.56, "r²SCAN+rVV10": 1.57, "RPBE": 1.59}, {"member": "F", "HSE06": 1.94, "HISS": 2.1, "r²SCAN": 1.95, "r²SCAN+rVV10": 1.95, "RPBE": 1.71}, {"member": "H", "HSE06": 1.66, "HISS": 1.72, "r²SCAN": 1.54, "r²SCAN+rVV10": 1.53, "RPBE": 1.5}], "agreement": {"margin": 0.05, "all methods": {"on_each_member's_sign": {"agree": 3, "disagree": 0}, "on_each_pair's_order": {"agree": 2, "disagree": 1}}, "HISS against HSE06": {"on_each_member's_sign": {"agree": 3, "disagree": 0}, "on_each_pair's_order": {"agree": 3, "disagree": 0}, "mean_difference": 0.0767, "mean_absolute_difference_as_percent_of_the_mean_size": 4.4, "mean_absolute_difference_in_changes_between_members_as_percent_of_their_mean_size": 42.9}, "r²SCAN against HSE06": {"on_each_member's_sign": {"agree": 3, "disagree": 0}, "on_each_pair's_order": {"agree": 2, "disagree": 0, "too_close_to_tell": 1}, "mean_difference": -0.0467, "mean_absolute_difference_as_percent_of_the_mean_size": 3.1, "mean_absolute_difference_in_changes_between_members_as_percent_of_their_mean_size": 37.1}, "r²SCAN+rVV10 against HSE06": {"on_each_member's_sign": {"agree": 3, "disagree": 0}, "on_each_pair's_order": {"agree": 2, "disagree": 0, "too_close_to_tell": 1}, "mean_difference": -0.0467, "mean_absolute_difference_as_percent_of_the_mean_size": 3.1, "mean_absolute_difference_in_changes_between_members_as_percent_of_their_mean_size": 40.0}, "RPBE against HSE06": {"on_each_member's_sign": {"agree": 3, "disagree": 0}, "on_each_pair's_order": {"agree": 2, "disagree": 1}, "mean_difference": -0.13, "mean_absolute_difference_as_percent_of_the_mean_size": 7.5, "mean_absolute_difference_in_changes_between_members_as_percent_of_their_mean_size": 65.7}}}, {"quantity": "the reverse barrier, in eV", "methods_and_checks": [{"for": ["Cl", "F"], "about": "Plane-wave PAW DFT, with waves that fade out about a cutoff of 510 eV and end at 561, the one k-point (¼, ¼, ¼) and 0.01 eV of Gaussian smearing. A learned potential proposed each route, and r²SCAN and HSE06 each relaxed its ends and its elastic band, unless a member's note says otherwise. The other hybrids are single points on HSE06's path, and the other functionals on r²SCAN's. Each member has its own lowest route, so the partner atoms can differ, as well as what the series changes. A route has a start and an end. Each is this route's own local minimum, with the reactants or the products side by side, and their lowest form can lie well under it. A site alone was relaxed once from the clean stack's structure, with no search for lower forms. Against 10 measured activation energies of H₂'s reaction with dangling bonds and of the H's loss, with zero-point terms, HSE06 was 0.35 eV off on average (16% of their size). That missed our marks, but beat predicting no change between like cases. The others' mean misses were: HISS 0.36 eV (17%), r²SCAN 0.39 eV (18%). At the Si and Ge of a channel, its barriers counted from H₂ in the gas were on average 0.33 eV too low (21%), and its energies to free an H atom 0.48 eV too high (18%). Some of the measured barriers count from H₂ dissolved in the oxide, which could move that first error by 0.1 eV (6%) either way. Those are all in Si, SiGe, SiC or SiO₂, and no other material's, passivant's or step's energy was checked."}, {"for": ["H"], "about": "Plane-wave PAW DFT, with waves that fade out about a cutoff of 510 eV and end at 561, the one k-point (¼, ¼, ¼) and 0.01 eV of Gaussian smearing. A learned potential proposed each route, and r²SCAN and HSE06 each relaxed its ends and its elastic band, unless a member's note says otherwise. The other hybrids are single points on HSE06's path, and the other functionals on r²SCAN's. Each member has its own lowest route, so the partner atoms can differ, as well as what the series changes. A route has a start and an end. Each is this route's own local minimum, with the reactants or the products side by side, and their lowest form can lie well under it. Against 10 measured activation energies of H₂'s reaction with dangling bonds and of the H's loss, with zero-point terms, HSE06 was 0.35 eV off on average (16% of their size). That missed our marks, but beat predicting no change between like cases. The others' mean misses were: HISS 0.36 eV (17%), r²SCAN 0.39 eV (18%). At the Si and Ge of a channel, its barriers counted from H₂ in the gas were on average 0.33 eV too low (21%), and its energies to free an H atom 0.48 eV too high (18%). Some of the measured barriers count from H₂ dissolved in the oxide, which could move that first error by 0.1 eV (6%) either way. Those are all in Si, SiGe, SiC or SiO₂, and no other material's, passivant's or step's energy was checked."}], "members": [{"member": "Cl", "note": "In HSE06 the molecule starts bonded to Hf218, 0.67 eV under the separated parts, so the barrier from the start includes freeing it from there. In HSE06 the path passes a well of at least 0.26 eV, so it is more than one step, and only one of its tops was climbed. In r²SCAN the path passes a well of at least 0.27 eV, so it is more than one step, and only one of its tops was climbed.", "HSE06": 0.17, "HISS": 0.18, "r²SCAN": 0.18, "r²SCAN+rVV10": 0.19, "RPBE": 0.16}, {"member": "F", "HSE06": 1.05, "HISS": 1.09, "r²SCAN": 1.03, "r²SCAN+rVV10": 1.02, "RPBE": 0.96}, {"member": "H", "HSE06": 1.45, "HISS": 1.44, "r²SCAN": 1.39, "r²SCAN+rVV10": 1.37, "RPBE": 1.47}], "agreement": {"margin": 0.05, "all methods": {"on_each_member's_sign": {"agree": 3, "disagree": 0}, "on_each_pair's_order": {"agree": 3, "disagree": 0}}, "HISS against HSE06": {"on_each_member's_sign": {"agree": 3, "disagree": 0}, "on_each_pair's_order": {"agree": 3, "disagree": 0}, "mean_difference": 0.0133, "mean_absolute_difference_as_percent_of_the_mean_size": 2.2, "mean_absolute_difference_in_changes_between_members_as_percent_of_their_mean_size": 3.9}, "r²SCAN against HSE06": {"on_each_member's_sign": {"agree": 3, "disagree": 0}, "on_each_pair's_order": {"agree": 3, "disagree": 0}, "mean_difference": -0.0233, "mean_absolute_difference_as_percent_of_the_mean_size": 3.4, "mean_absolute_difference_in_changes_between_members_as_percent_of_their_mean_size": 5.5}, "r²SCAN+rVV10 against HSE06": {"on_each_member's_sign": {"agree": 3, "disagree": 0}, "on_each_pair's_order": {"agree": 3, "disagree": 0}, "mean_difference": -0.03, "mean_absolute_difference_as_percent_of_the_mean_size": 4.9, "mean_absolute_difference_in_changes_between_members_as_percent_of_their_mean_size": 7.8}, "RPBE against HSE06": {"on_each_member's_sign": {"agree": 3, "disagree": 0}, "on_each_pair's_order": {"agree": 3, "disagree": 0}, "mean_difference": -0.0267, "mean_absolute_difference_as_percent_of_the_mean_size": 4.5, "mean_absolute_difference_in_changes_between_members_as_percent_of_their_mean_size": 8.6}}}, {"quantity": "the reaction energy, in eV", "methods_and_checks": [{"for": ["Cl", "F"], "about": "Plane-wave PAW DFT, with waves that fade out about a cutoff of 510 eV and end at 561, the one k-point (¼, ¼, ¼) and 0.01 eV of Gaussian smearing. A learned potential proposed each route, and r²SCAN and HSE06 each relaxed its ends and its elastic band, unless a member's note says otherwise. The other hybrids are single points on HSE06's path, and the other functionals on r²SCAN's. Each member has its own lowest route, so the partner atoms can differ, as well as what the series changes. A route has a start and an end. Each is this route's own local minimum, with the reactants or the products side by side, and their lowest form can lie well under it. A site alone was relaxed once from the clean stack's structure, with no search for lower forms. Against 10 measured activation energies of H₂'s reaction with dangling bonds and of the H's loss, with zero-point terms, HSE06 was 0.35 eV off on average (16% of their size). That missed our marks, but beat predicting no change between like cases. The others' mean misses were: HISS 0.36 eV (17%), r²SCAN 0.39 eV (18%). At the Si and Ge of a channel, its barriers counted from H₂ in the gas were on average 0.33 eV too low (21%), and its energies to free an H atom 0.48 eV too high (18%). Some of the measured barriers count from H₂ dissolved in the oxide, which could move that first error by 0.1 eV (6%) either way. Those are all in Si, SiGe, SiC or SiO₂, and no other material's, passivant's or step's energy was checked."}, {"for": ["H"], "about": "Plane-wave PAW DFT, with waves that fade out about a cutoff of 510 eV and end at 561, the one k-point (¼, ¼, ¼) and 0.01 eV of Gaussian smearing. A learned potential proposed each route, and r²SCAN and HSE06 each relaxed its ends and its elastic band, unless a member's note says otherwise. The other hybrids are single points on HSE06's path, and the other functionals on r²SCAN's. Each member has its own lowest route, so the partner atoms can differ, as well as what the series changes. A route has a start and an end. Each is this route's own local minimum, with the reactants or the products side by side, and their lowest form can lie well under it. Against 10 measured activation energies of H₂'s reaction with dangling bonds and of the H's loss, with zero-point terms, HSE06 was 0.35 eV off on average (16% of their size). That missed our marks, but beat predicting no change between like cases. The others' mean misses were: HISS 0.36 eV (17%), r²SCAN 0.39 eV (18%). At the Si and Ge of a channel, its barriers counted from H₂ in the gas were on average 0.33 eV too low (21%), and its energies to free an H atom 0.48 eV too high (18%). Some of the measured barriers count from H₂ dissolved in the oxide, which could move that first error by 0.1 eV (6%) either way. Those are all in Si, SiGe, SiC or SiO₂, and no other material's, passivant's or step's energy was checked."}], "members": [{"member": "Cl", "note": "In HSE06 the molecule starts bonded to Hf218, 0.67 eV under the separated parts, so the barrier from the start includes freeing it from there. In HSE06 the path passes a well of at least 0.26 eV, so it is more than one step, and only one of its tops was climbed. In r²SCAN the path passes a well of at least 0.27 eV, so it is more than one step, and only one of its tops was climbed.", "HSE06": 1.42, "HISS": 1.43, "r²SCAN": 1.38, "r²SCAN+rVV10": 1.38, "RPBE": 1.43}, {"member": "F", "HSE06": 0.89, "HISS": 1.01, "r²SCAN": 0.92, "r²SCAN+rVV10": 0.93, "RPBE": 0.76}, {"member": "H", "HSE06": 0.21, "HISS": 0.27, "r²SCAN": 0.15, "r²SCAN+rVV10": 0.16, "RPBE": 0.03}], "agreement": {"margin": 0.05, "all methods": {"on_each_member's_sign": {"agree": 2, "disagree": 0, "too_close_to_tell": 1}, "on_each_pair's_order": {"agree": 3, "disagree": 0}}, "HISS against HSE06": {"on_each_member's_sign": {"agree": 3, "disagree": 0}, "on_each_pair's_order": {"agree": 3, "disagree": 0}, "mean_difference": 0.0633, "mean_absolute_difference_as_percent_of_the_mean_size": 7.5, "mean_absolute_difference_in_changes_between_members_as_percent_of_their_mean_size": 9.1}, "r²SCAN against HSE06": {"on_each_member's_sign": {"agree": 3, "disagree": 0}, "on_each_pair's_order": {"agree": 3, "disagree": 0}, "mean_difference": -0.0233, "mean_absolute_difference_as_percent_of_the_mean_size": 5.2, "mean_absolute_difference_in_changes_between_members_as_percent_of_their_mean_size": 7.4}, "r²SCAN+rVV10 against HSE06": {"on_each_member's_sign": {"agree": 3, "disagree": 0}, "on_each_pair's_order": {"agree": 3, "disagree": 0}, "mean_difference": -0.0167, "mean_absolute_difference_as_percent_of_the_mean_size": 5.2, "mean_absolute_difference_in_changes_between_members_as_percent_of_their_mean_size": 7.4}, "RPBE against HSE06": {"on_each_member's_sign": {"agree": 2, "disagree": 0, "too_close_to_tell": 1}, "on_each_pair's_order": {"agree": 3, "disagree": 0}, "mean_difference": -0.1, "mean_absolute_difference_as_percent_of_the_mean_size": 12.7, "mean_absolute_difference_in_changes_between_members_as_percent_of_their_mean_size": 15.7}}}, {"quantity": "the top's height over the separated reactants, with the site neutral, any molecule in the gas and any carrier at the band edge of Si, in eV", "methods_and_checks": [{"for": ["Cl", "F"], "about": "Plane-wave PAW DFT, with waves that fade out about a cutoff of 510 eV and end at 561, the one k-point (¼, ¼, ¼) and 0.01 eV of Gaussian smearing. A learned potential proposed each route, and r²SCAN and HSE06 each relaxed its ends and its elastic band, unless a member's note says otherwise. The other hybrids are single points on HSE06's path, and the other functionals on r²SCAN's. Each member has its own lowest route, so the partner atoms can differ, as well as what the series changes. A route has a start and an end. Each is this route's own local minimum, with the reactants or the products side by side, and their lowest form can lie well under it. A site alone was relaxed once from the clean stack's structure, with no search for lower forms. Against 10 measured activation energies of H₂'s reaction with dangling bonds and of the H's loss, with zero-point terms, HSE06 was 0.35 eV off on average (16% of their size). That missed our marks, but beat predicting no change between like cases. The others' mean misses were: HISS 0.36 eV (17%), r²SCAN 0.39 eV (18%). At the Si and Ge of a channel, its barriers counted from H₂ in the gas were on average 0.33 eV too low (21%), and its energies to free an H atom 0.48 eV too high (18%). Some of the measured barriers count from H₂ dissolved in the oxide, which could move that first error by 0.1 eV (6%) either way. Those are all in Si, SiGe, SiC or SiO₂, and no other material's, passivant's or step's energy was checked."}, {"for": ["H"], "about": "Plane-wave PAW DFT, with waves that fade out about a cutoff of 510 eV and end at 561, the one k-point (¼, ¼, ¼) and 0.01 eV of Gaussian smearing. A learned potential proposed each route, and r²SCAN and HSE06 each relaxed its ends and its elastic band, unless a member's note says otherwise. The other hybrids are single points on HSE06's path, and the other functionals on r²SCAN's. Each member has its own lowest route, so the partner atoms can differ, as well as what the series changes. A route has a start and an end. Each is this route's own local minimum, with the reactants or the products side by side, and their lowest form can lie well under it. Against 10 measured activation energies of H₂'s reaction with dangling bonds and of the H's loss, with zero-point terms, HSE06 was 0.35 eV off on average (16% of their size). That missed our marks, but beat predicting no change between like cases. The others' mean misses were: HISS 0.36 eV (17%), r²SCAN 0.39 eV (18%). At the Si and Ge of a channel, its barriers counted from H₂ in the gas were on average 0.33 eV too low (21%), and its energies to free an H atom 0.48 eV too high (18%). Some of the measured barriers count from H₂ dissolved in the oxide, which could move that first error by 0.1 eV (6%) either way. Those are all in Si, SiGe, SiC or SiO₂, and no other material's, passivant's or step's energy was checked."}], "members": [{"member": "Cl", "note": "In HSE06 the molecule starts bonded to Hf218, 0.67 eV under the separated parts, so the barrier from the start includes freeing it from there. In HSE06 the path passes a well of at least 0.26 eV, so it is more than one step, and only one of its tops was climbed. In r²SCAN the path passes a well of at least 0.27 eV, so it is more than one step, and only one of its tops was climbed.", "HSE06": 0.91, "HISS": 0.79, "r²SCAN": 0.63, "r²SCAN+rVV10": 0.39, "RPBE": 1.51}, {"member": "F", "HSE06": 1.45, "HISS": 1.46, "r²SCAN": 1.2, "r²SCAN+rVV10": 0.96, "RPBE": 1.88}, {"member": "H", "HSE06": 1.13, "HISS": 1.03, "r²SCAN": 0.77, "r²SCAN+rVV10": 0.53, "RPBE": 1.64}], "agreement": {"margin": 0.05, "all methods": {"on_each_member's_sign": {"agree": 3, "disagree": 0}, "on_each_pair's_order": {"agree": 3, "disagree": 0}}, "HISS against HSE06": {"on_each_member's_sign": {"agree": 3, "disagree": 0}, "on_each_pair's_order": {"agree": 3, "disagree": 0}, "mean_difference": -0.07, "mean_absolute_difference_as_percent_of_the_mean_size": 6.6, "mean_absolute_difference_in_changes_between_members_as_percent_of_their_mean_size": 24.1}, "r²SCAN against HSE06": {"on_each_member's_sign": {"agree": 3, "disagree": 0}, "on_each_pair's_order": {"agree": 3, "disagree": 0}, "mean_difference": -0.297, "mean_absolute_difference_as_percent_of_the_mean_size": 25.5, "mean_absolute_difference_in_changes_between_members_as_percent_of_their_mean_size": 20.4}, "r²SCAN+rVV10 against HSE06": {"on_each_member's_sign": {"agree": 3, "disagree": 0}, "on_each_pair's_order": {"agree": 3, "disagree": 0}, "mean_difference": -0.537, "mean_absolute_difference_as_percent_of_the_mean_size": 46.1, "mean_absolute_difference_in_changes_between_members_as_percent_of_their_mean_size": 20.4}, "RPBE against HSE06": {"on_each_member's_sign": {"agree": 3, "disagree": 0}, "on_each_pair's_order": {"agree": 3, "disagree": 0}, "mean_difference": 0.513, "mean_absolute_difference_as_percent_of_the_mean_size": 44.1, "mean_absolute_difference_in_changes_between_members_as_percent_of_their_mean_size": 31.5}}}]}